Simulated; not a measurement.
{"formula": "La2CrPdAs2O2", "space_group": "P-4m2", "property": "relaxed structure and formation energy", "method": {"name": "r²SCAN", "program": "dft", "known_error": "On magnetic metals in our tests, it missed measured formation enthalpies by 0.08 eV per atom and volumes by 2% on average. Its competing phases and elements may have used any of our builds. Put on one zero, their energies agreed within 0.13 meV per atom in nine of ten, but about one magnetic run in fifty ended in another state."}, "notes": ["A learned potential took the relaxation's first steps, and DFT finished it. No distortion of lower symmetry was looked for, except any that an order of spins or orbitals brings, so the crystal may be unstable against one.", "The hull is built from a list of measured and predicted phases of these elements, in the same method. Most of those were relaxed by a learned potential and then loosely by DFT, which in a few left the potential's cell as it was.", "In our tests the cohesive energies of 22 transition metals missed by 0.4 eV per atom on average, and a compound carries its elements' errors in proportion.", "The states at the Fermi level are averaged over about 0.1 eV.", "A label such as O1 counts that element's sites, in the structure's order.", "Our list of phases has no other structure of this formula, so none was compared.", "r²SCAN can give a metal moments that are too large, or that the real one lacks, and can choose the wrong order."], "structure": {"cell": {"a": 4.11, "c": 8.869}, "sites": [["La", "2g", 0, 0.5, 0.364], ["Cr", "1a", 0, 0, 0], ["Pd", "1b", 0.5, 0.5, 0], ["As", "2g", 0, 0.5, 0.8384], ["O", "1c", 0.5, 0.5, 0.5], ["O", "1d", 0, 0, 0.5]], "relaxed_in": "r²SCAN", "before_relaxation": {"source": "a calculated one from the Open Quantum Materials Database", "space_group": "P-4m2", "cell": {"a": 4.17, "c": 8.657}, "sites": [["La", "2g", 0, 0.5, 0.3651], ["Cr", "1a", 0, 0, 0], ["Pd", "1b", 0.5, 0.5, 0], ["As", "2g", 0, 0.5, 0.8303], ["O", "1c", 0.5, 0.5, 0.5], ["O", "1d", 0, 0, 0.5]]}}, "values": {"formation_energy_eV_per_atom": -2.082, "energy_above_hull_meV_per_atom": 0, "cohesive_energy_eV_per_atom": 5.44, "band_gap_eV": 0.0, "states_at_fermi_level_per_eV_per_atom": 0.38, "unenhanced_sommerfeld_coefficient_mJ_per_K2_per_mol_of_atoms": 0.89, "density_g_per_cm3": 6.85, "volume_Å3_per_atom": 18.73, "magnetic_order": "antiferromagnetic", "kind_of_order_is_decided_in_this_method": true, "net_moment_μB_per_formula_unit": 0.0, "dimensions_of_bonding": 3, "is_polar": false, "nearest_neighbours_Å": {"La–O": 2.38, "Cr–As": 2.51, "Pd–As": 2.51}, "neighbours": {"La": "4 O at 2.38 Å and 4 As at 3.42 Å", "Cr": "4 As at 2.51 Å and 4 Pd at 2.91 Å [CrAs₄ tetrahedron]", "Pd": "4 As at 2.51 Å and 4 Cr at 2.91 Å [PdAs₄ tetrahedron]", "As": "2 Cr at 2.51 Å, 2 Pd at 2.51 Å and 4 La at 3.42 Å", "O1": "4 La at 2.38 Å", "O2": "4 La at 2.38 Å"}, "shortest_distances_of_other_pairs_Å": {"La–La": 3.78, "La–Cr": 3.83, "La–Pd": 3.83}, "lowest_mixture_of_other_formulas": [{"formula": "LaCrO3", "space_group": "Pnma", "share_of_atoms": 0.312, "formation_energy_eV_per_atom": -3.185, "structure_is_from": "the Materials Project"}, {"formula": "LaPdAsO", "space_group": "P4/nmm", "share_of_atoms": 0.25, "formation_energy_eV_per_atom": -2.064, "structure_is_from": "Alexandria"}, {"formula": "LaPdAs", "space_group": "P6_3/mmc", "share_of_atoms": 0.188, "formation_energy_eV_per_atom": -1.398, "structure_is_from": "the Materials Project"}, {"formula": "CrAs", "space_group": "P6_3/mmc", "share_of_atoms": 0.125, "formation_energy_eV_per_atom": -0.404, "structure_is_from": "the Materials Project"}, {"formula": "LaAs", "space_group": "Fm-3m", "share_of_atoms": 0.125, "formation_energy_eV_per_atom": -1.838, "structure_is_from": "the Materials Project"}], "energy_above_that_mixture_meV_per_atom": -28}, "notes_on_the_results": {"notes": ["Through its 4 As and 4 O, La shares faces with 4 La, edges with 4 La, 2 Cr and 2 Pd, and corners with 4 La, 4 Cr and 4 Pd. Through its 4 As, Cr shares edges with 4 La and 4 Pd, and corners with 8 La and 4 Cr (Cr–As–Cr 110°). Through its 4 As, Pd shares edges with 4 La and 4 Cr, and corners with 8 La and 4 Pd (Pd–As–Pd 110°).", "The formation energy is relative to double hcp La, antiferromagnetic bcc Cr, fcc Pd (ferromagnetic in r²SCAN, unlike the real metal; the moments lower that metal by about 10 meV per Pd atom), black As (not its usual form) and O₂ molecules."]}, "run_times": {"relaxation_and_ground_state": ["The learned potential PET-OMat, first guess at the structure, which DFT may not use (8 atoms): 11 s on 4 vCPUs (AMD EPYC).", "r²SCAN single point, 10 runs: from 12 s (8 atoms, 294 k-points, light settings) to 39 s (8 atoms, 576 k-points, spin-polarised) on 4 vCPUs (AMD EPYC), summing to 3.9 min.", "r²SCAN single point, 7 runs (spin-polarised): from 9 s (16 atoms, 196 k-points, light settings) to 80 s (32 atoms, 144 k-points) on 16 vCPUs (AMD EPYC), summing to 4.0 min.", "r²SCAN relaxation, 4 runs (spin-polarised): from 21 s (8 atoms, 294 k-points, 6 steps) to 1.9 min (32 atoms, 81 k-points, 6 steps) on 16 vCPUs, summing to 3.6 min.", "r²SCAN single point with band energies (16 atoms, 288 k-points, bands at 100 k-points, spin-polarised): 47 s on 16 vCPUs (AMD EPYC).", "Together these used 2.5 vCPU-hours."]}}